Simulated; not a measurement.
{"formula": "Sr5V3O12F", "space_group": "P6_3/m", "property": "spin–orbit splittings at the band edges", "method": {"name": "r²SCAN with spin–orbit coupling", "program": "dft", "known_error": "In our tests on 11 semiconductors with no atom heavier than tellurium, r²SCAN's split-off energies were typically 5% under the measured ones (in Carrier and Wei, arXiv:cond-mat/0403409), while its gaps are usually too narrow, and its spin splittings have had only one test against measurement (Sakano et al., arXiv:1205.3005)."}, "notes": ["The bands, and so the gap, were made self-consistent with spin–orbit coupling, with no atom moved.", "The crystal has an inversion, which with time reversal keeps every level twofold, so no band's spins are split.", "Coordinates of k are in the reciprocal axes of the conventional cell.", "The remaining notes are on the crystal's structure and ground state.", "In our tests on thirteen oxides of pentavalent V, the gap in r²SCAN was from 13% narrower than the measured one to 30% wider, and more often wider."], "values": {"r²SCAN_gap_without_the_coupling_eV": 4.42, "r²SCAN_gap_with_the_coupling_eV": 4.42, "valence_top_at": "near k = (0.17, 0.08, 0)", "conduction_bottom_at": "near k = (0, 0, 0.25)", "valence_spin_splitting_meV": 0, "valence_spin_splitting_coefficient_α_eV_Å": 0, "conduction_spin_splitting_meV": 0, "conduction_spin_splitting_coefficient_α_eV_Å": 0}, "structure": {"cell": {"a": 10.008, "c": 7.43}, "sites": [["Sr", "4f", "1/3", "2/3", 0.0011], ["Sr", "6h", 0.0097, 0.2494, 0.25], ["V", "6h", 0.3991, 0.3678, 0.25], ["O", "6h", 0.1656, 0.6825, 0.25], ["O", "6h", 0.5297, 0.1268, 0.25], ["O", "12i", 0.0918, 0.3411, 0.5675], ["F", "2a", 0, 0, 0.25]], "relaxed_in": "r²SCAN", "starting_structure": "a calculated one from the Materials Project"}, "ground_state": {"method": "r²SCAN", "program": "dft", "energy_above_hull_meV_per_atom": 0, "magnetic_order": "none"}, "notes_on_the_results": {"notes": ["Without the coupling, neither edge is a threefold level that lies clear of the other bands, so no split-off energy is given."]}, "run_times": {"this_property": ["r²SCAN+SOC single point with band energies (42 atoms, 3×3×3 k-mesh, with a search for the band edges over many further k-points): 41 s on 16 vCPUs (AMD EPYC)."]}}